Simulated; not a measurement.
{"formula": "MnFeGa2", "space_group": "Pmmm", "property": "magnetic moments under pressure", "method": {"name": "r²SCAN, from cells of slightly less and more volume with the shape and atoms relaxed, at 0 K", "program": "dft", "known_error": "In our tests of r²SCAN on three strongly magnetic metals, the net moment's fall with pressure was within 12% of the measured one in two of them, but three times too small in YFe₂, and in 29 crystals whose d ln m/d ln V was 1 or more, another meta-GGA found no magnetic order in half, and typically differed by a factor of two in the rest."}, "notes": ["The remaining notes are on the crystal's structure and ground state.", "r²SCAN puts the magnetic metals Cr, Fe and Co too low in energy beside many of their compounds, so one that has been made can seem unstable, most of all where that element is among its competing phases.", "r²SCAN can give a metal moments that are too large, or that the real one lacks, and can choose the wrong order."], "caution": "The crystal's structure or ground state is in some doubt; see the notes after the results.", "structure": {"cell": {"a": 2.701, "b": 3.707, "c": 5.377}, "sites": [["Mn", "1a", 0, 0, 0], ["Fe", "1c", 0, 0, 0.5], ["Ga", "2t", 0.5, 0.5, 0.2534]], "relaxed_in": "r²SCAN", "starting_structure": "a calculated one from the Alexandria database"}, "values": {"log_moment_slope_with_log_volume": 0.72, "hydrostatic_bulk_modulus_GPa": 120}, "ground_state": {"method": "r²SCAN", "program": "dft", "energy_above_hull_meV_per_atom": 12, "magnetic_order": "antiferromagnetic"}, "notes_on_the_results": {"notes": ["With 2% less and more volume (steps of 0.02 in ln V), and the shape and atoms relaxed, in the same magnetic order, the pressure changes by +2.51 and −2.28 GPa, which is a bulk modulus of 120 GPa. Each 1% of volume changes a by 0.31%, b by 0.38% and c by 0.30%.", "The integral of the spin density's size, which is 1.65 μB per atom, changes by −1.46% when squeezed and by +1.42% when stretched, so d ln m/d ln V is 0.72.", "The remaining notes are on the crystal's structure and ground state.", "The crystal's relaxation began in space group P4/mmm with 4 atoms in the primitive cell, and didn't keep that symmetry.", "The pattern of the opposed spins is in doubt, since the order that was lowest in rougher runs seems to lack a change of structure by which the ground state gained."]}, "run_times": {"this_property": ["r²SCAN relaxation in a fixed cell, 8 runs (8 atoms, 840 k-points, spin-polarised): from 13 s (1 step) to 26 s (3 steps) on 16 vCPUs (Intel Xeon), summing to 2.6 min."]}}